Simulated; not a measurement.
{"formula": "DyCoSi2", "space_group": "Cmcm", "property": "orbital make-up of the electronic states", "method": {"name": "r²SCAN, with Löwdin's projections of the states", "program": "our DFT code", "known_error": "In our tests on 61 crystals, our DFT code and VASP agreed within 0.05 eV on a centre and 1 point on a share nine times in ten, but another choice of orbitals often changes a share by 10 to 60% of itself, and typically moves a centre by 0.1 eV, or by 0.3 for an early metal's d and 0.7 for a metal's p."}, "notes": ["Our DFT code projects the states on free atoms' orbitals, made orthogonal by Löwdin's method, and our own script averages over energy, so counts and shares are approximate.", "A shell's centre is the mean energy of the middle 80% of its filled states, over all its element's atoms, and its marks are the means around their 10% and 90% points. Its count includes its share of the bonds, so a formally empty shell has one too.", "Energies are from the Fermi level, and states are counted down to −12 eV, or −17 for Dy 5d and Si 3p. A shell may have gaps between its marks, so its centre is a mean and needn't be a level. Weight in a distant band can pull a mark far out, and the centre too.", "Densities of states are of both spins, and are converged to about 5%, except beside narrow peaks and in dips. Those at the Fermi level are averaged over about 0.1 eV, so beside a steep edge they take in its tail.", "The rest of the states lies in shells that aren't named, such as most elements' outer s, or in no orbital, as between the atoms. Most metals' empty p shells aren't projected on, so their neighbours' counts and shares take in part of that weight.", "The d shell of Dy is wide enough to take in part of the neighbours' states, so its weight in the filled states and at the Fermi level can be too high.", "The remaining notes are on the crystal's structure and ground state.", "Dy is calculated as trivalent, with its 4f electrons held in the core, so their moment and levels are left out. Its PAW file is pslibrary's, regenerated with an added f projector that was set by agreement with VASP."], "values": {"filled_shells": {"Dy 5d": {"electrons_per_atom": 2.3, "centre_eV": -2.94, "lower_mark_eV": -8.2, "upper_mark_eV": -0.4}, "Co 3d": {"electrons_per_atom": 8.1, "centre_eV": -1.75, "lower_mark_eV": -3.7, "upper_mark_eV": -0.6}, "Si 3p": {"electrons_per_atom": 2.9, "centre_eV": -3.62, "lower_mark_eV": -7.5, "upper_mark_eV": -1.0}}, "states_at_the_fermi_level_per_eV_per_atom": 0.44, "mean_states_per_eV_per_atom_in_ranges_from_the_fermi_level": {"−1.5 to 0 eV": 0.99, "−0.3 to 0 eV": 0.53, "0 to 0.3 eV": 0.4, "0 to 1.5 eV": 0.31}, "shares_at_the_fermi_level_percent": {"Co 3d": 39, "Dy 5d": 27, "Si 3p": 23, "the rest": 11}, "states_at_the_fermi_level_per_eV_per_atom_of_its_element": {"Dy 5d": 0.47, "Co 3d": 0.68, "Si 3p": 0.2}}, "structure": {"cell": {"a": 4.007, "b": 16.175, "c": 3.949}, "sites": [["Dy", "4c", 0, 0.1088, 0.25], ["Co", "4c", 0, 0.3209, 0.25], ["Si", "4c", 0, 0.4569, 0.25], ["Si", "4c", 0, 0.7501, 0.25]], "relaxed_in": "r²SCAN", "starting_structure": "a calculated one from the Materials Project"}, "ground_state": {"method": "r²SCAN", "program": "our DFT code", "energy_above_hull_meV_per_atom": 0, "magnetic_order_without_4f_moments": "none"}, "notes_on_the_results": {"notes": ["Within 1.5 eV of the Fermi level the density of states, per eV and atom and averaged over about 0.1 eV, is highest (1.77) at −1.30 eV. It stays above half of that from −1.83 to −1.02 eV, which reaches beyond those 1.5 eV. Within 1.5 eV of the Fermi level it is lowest (0.20) at +1.20 eV."]}, "run_times": {"this_property": ["Our DFT code, r²SCAN single point with density of states (8 atoms, 9×9×9 k-mesh, 17×17×17 k-mesh for the density of states): 25 s on 16 vCPUs (AMD EPYC)."]}}